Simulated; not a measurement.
{"formula": "Ta4CoP", "space_group": "P4/mcc", "property": "surface energy and work function", "of": {"face": "(0 0 1)", "terminations": ["4 Ta, with CoP at 1.24 Å beneath it as cut", "CoP, with 4 Ta at 1.24 Å beneath it as cut"]}, "method": {"name": "r²SCAN on a slab", "program": "dft", "known_error": "In our r²SCAN tests, work functions were 0.2 eV too low on average and up to 0.7 (37 faces of 16 crystals), and five elements' mean surface energies within 21% of measurement; compounds' are untested."}, "notes": ["The slab has no spin, so any moment that Co would take up at the face is left out.", "The surface stress is rough: in our test on one face of a metal, it went from 0.8 to 1.9 N/m with the mesh and the thickness.", "The slab's two sides differ, so its energy and stress are their means, and any pair of numbers is in the order of the terminations.", "The slab is bare and stoichiometric. A learned potential (PET-OMat) chose its cut and starting positions, from which r²SCAN relaxed it, with its middle held. A reconstruction may have been missed, and no other thickness was tried.", "The values leave out spin–orbit coupling.", "The remaining notes are on the crystal's structure and ground state.", "A real form can lie above another if it is made at high pressure or temperature. DFT can also misrank two forms, as r²SCAN puts rutile above anatase, and hcp Co above bcc.", "r²SCAN puts the magnetic metals Cr, Fe and Co too low in energy beside many of their compounds, so one that has been made can seem unstable, most of all where that element is among its competing phases."], "structure": {"cell": {"a": 6.109, "c": 4.967}, "sites": [["Ta", "8m", 0.1566, 0.3319, 0], ["Co", "2a", 0, 0, 0.25], ["P", "2c", 0.5, 0.5, 0.25]], "relaxed_in": "r²SCAN", "starting_structure": "a calculated one from the Materials Project", "slab": {"atoms": 36, "thickness_A": 14.9, "surface_cell": {"a": 6.11, "b": 6.11, "gamma": 90.0}}}, "values": {"mean_surface_energy_J_per_m2": 2.69, "work_function_eV": [4.46, 4.19], "mean_tensile_surface_stress_averaged_over_directions_N_per_m": 2.5, "outer_atoms_move_out_from_slab_middle_A": [{"Ta": -0.17}, {"Co": -0.09, "P": -0.14}]}, "ground_state": {"method": "r²SCAN", "program": "dft", "energy_above_hull_meV_per_atom": 109, "magnetic_order": "none"}, "notes_on_the_results": {"notes": ["The cut breaks 32.2 Ta–Ta (2.91 to 3.22 Å), 10.7 Ta–Co (2.56 Å), 10.7 Ta–P (2.65 Å), 2.7 Co–Co (2.48 Å) and 2.7 P–P (2.48 Å) bonds per nm², for the two new faces together.", "Another cut of this face gives 2.66 J/m².", "The remaining notes are on the crystal's structure and ground state.", "The crystal lies 109 meV per atom above another structure of this formula, one built by analogy with a form of Ta₄CoNi, in space group I422."]}, "run_times": {"this_property": ["The learned potential PET-OMat, first guess at the structure, which DFT may not use (12 atoms): 12 s on 4 vCPUs (AMD EPYC).", "The learned potential PET-OMat, screening and relaxations of candidate slabs, 3 runs (at most 112 atoms): from 27 s (1 face) to 92 s (13 faces) on 16 vCPUs, summing to 2.5 min.", "r²SCAN relaxation in a fixed cell, 6 runs (cell with vacuum): from 49 s (36 atoms, 36 k-points, 5 steps) to 4.3 min (72 atoms, 24 k-points, 6 steps) on 16 vCPUs (Intel Xeon), summing to 11 min.", "r²SCAN single point, 10 runs: from 12 s (12 atoms, 1,134 k-points) to 3.3 min (72 atoms, 49 k-points, cell with vacuum) on 16 vCPUs, summing to 11 min.", "r²SCAN single point, 2 runs: 23 s (12 atoms, 1,089 k-points) and 48 s (24 atoms, 99 k-points, cell with vacuum) on 16 vCPUs.", "r²SCAN relaxation in a fixed cell (24 atoms, 48 k-points, cell with vacuum, 6 steps): 1.8 min on 4 vCPUs (AMD EPYC).", "Together these used 6.9 vCPU-hours.", "These runs were for 7 cuts of its faces together."]}}